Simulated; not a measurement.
{"formula": "LuPt3", "space_group": "Pm-3m", "property": "relaxed structure and ground state", "method": {"name": "SCAN", "program": "VASP 6.6.1", "in_general": "The crystal is relaxed with density functional theory in VASP, a plane-wave PAW code, using SCAN, a meta-GGA functional, with spin. DFT starts from a learned potential's guess (PET-MAD or PET-OMat) where that lies near the starting structure, and from the starting structure too where the guess goes far. A few collinear magnetic orders are tried wherever a moment survives, and the relaxation keeps the starting symmetry unless such an order lowers it. All this is at 0 K, for perfectly ordered crystals, without zero-point energy, spin–orbit coupling, a Hubbard U or long-range dispersion forces. VASP gives the energies, forces and stresses, and our own optimiser moves the atoms and the cell, with the stress corrected for the finite cutoff."}, "values": {"volume_Å3_per_atom": 16.21, "density_g_per_cm3": 19.46, "formation_energy_eV_per_atom": -1.194, "band_gap_eV": 0.0, "magnetic_order": "none"}, "structure": {"cell": {"a": 4.018}, "sites": [["Lu", "1a", 0, 0, 0], ["Pt", "3c", 0, 0.5, 0.5]], "relaxed_in": "SCAN", "starting_structure": "a measured one from the Crystallography Open Database", "before_relaxation": {"space_group": "Pm-3m", "cell": {"a": 4.027}, "sites": [["Lu", "1a", 0, 0, 0], ["Pt", "3c", 0, 0.5, 0.5]]}}, "measured": ["Measured at an unlisted temperature: a = 4.027 Å (Erdmann and Keller, Journal of Solid State Chemistry 7, 40, 1973; COD 1523563). The relaxed volume is 0.7% smaller."], "notes_on_the_results": {"notes": ["Relaxed LuPt₃: space group Pm-3m, 4 atoms in the primitive cell, 16.21 Å³ per atom, 19.46 g/cm³", "Neighbours: Lu has 12 Pt at 2.84 Å [cuboctahedron]. Pt has 4 Lu at 2.84 Å and 8 Pt at 2.84 Å [cuboctahedron].", "Formation energy: −1.194 eV per atom, from hcp Lu (space group P6_3/mmc, ferromagnetic in SCAN, unlike the real metal) and fcc Pt (space group Fm-3m, ferromagnetic in SCAN, unlike the real metal).", "Magnetism: no moments. No lower state came from starting with parallel spins.", "Band gap (SCAN): none, so it is a metal. The density of states at the Fermi level, averaged over about 0.1 eV, is 0.69 per eV per atom."]}, "run_times": {"this_calculation": ["VASP, SCAN single point, 3 runs (4 atoms, light settings): from 52 s (500 k-points) to 4.0 min (500 k-points, spin-polarised) on 4 vCPUs (AMD EPYC), summing to 6.0 min.", "The learned potential PET-OMat, finite-difference Hessian to precondition DFT's relaxation, 2 runs (4 atoms): 7 to 10 s each on 4 vCPUs (AMD EPYC).", "VASP, SCAN relaxation (4 atoms, 500 k-points, 4 steps): 4.7 min on 4 vCPUs (AMD EPYC).", "VASP, SCAN relaxation (4 atoms, 13×13×13 k-mesh, 3 steps): 4.8 min on 16 vCPUs (AMD EPYC).", "VASP, SCAN single point with band energies (4 atoms, 686 k-points, bands at 100 k-points): 3.9 min on 4 vCPUs (AMD EPYC).", "Together these used 2.3 vCPU-hours."]}}